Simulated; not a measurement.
{"formula": "Sc5Ir4Al", "space_group": "P4/mmm", "property": "magnetic ground state among collinear orders", "method": {"name": "r²SCAN", "program": "dft", "known_error": "On metals with no moment on V to Ni or in an f shell in our tests, it told rightly whether a magnet has a net moment or is an antiferromagnet in 4 of 7, gave moments to 7 of 18 that have no magnetic order, and made weak magnets' moments several times too large. Its competing phases and elements may have used any of our builds. Put on one zero, their energies agreed within 0.13 meV per atom in nine of ten, but about one magnetic run in fifty ended in another state."}, "notes": ["The moments are spins alone, and a site's is that within a sphere whose radius is about 0.4 of its atom's shortest bond.", "A label such as Ir2 counts that element's sites, in the structure's order.", "The values with spin–orbit coupling rest on a further run, with no atom moved and the spins started along c. All the others leave it out.", "The polarisation is averaged over about 0.1 eV."], "caution": "Some of these results are doubtful; see the notes after them.", "structure": {"cell": {"a": 3.236, "c": 16.301}, "sites": [["Sc", "1a", 0, 0, 0], ["Sc", "2g", 0, 0, 0.1959], ["Sc", "2g", 0, 0, 0.3906], ["Ir", "2h", 0.5, 0.5, 0.0984], ["Ir", "2h", 0.5, 0.5, 0.2964], ["Al", "1d", 0.5, 0.5, 0.5]], "relaxed_in": "r²SCAN", "starting_structure": "a calculated one from the Alexandria database"}, "values": {"magnetic_order": "ferromagnetic", "kind_of_order_is_decided_in_this_method": false, "net_moment_μB_per_formula_unit": 0.08, "magnetisation_T": 0.005, "site_moments_μB": {"Ir2": 0.06}, "spin_polarisation_at_fermi_level_percent": 9, "with_spin_orbit": {"sizes_of_spin_moments_μB": {"Ir": {"from": 0.02, "to": 0.18}}, "net_spin_moment_μB_per_formula_unit": 0.24}, "without_it_on_the_same_k_points": {"sizes_of_spin_moments_μB": {"Ir": {"from": 0.08, "to": 0.22}}, "net_spin_moment_μB_per_formula_unit": 0.22}, "list_of_orders": [{"order": "weak moments", "energy_meV_per_magnetic_atom": 0}, {"order": "no moments", "energy_meV_per_magnetic_atom": 3.2}]}, "ground_state": {"method": "r²SCAN", "program": "dft", "energy_above_hull_meV_per_atom": 37}, "notes_on_the_results": {"notes": ["By their coarse meshes of k-points, the list's energies can be several meV off.", "The magnetic order is undecided, since no order with opposed spins was tried. The values are for parallel spins. DFT often gives a metal weak moments that the real one lacks, so this one's may not be real.", "This is the lowest state found from two collinear starts. The list's distances and energies, per magnetic atom, are from rougher runs with fewer k-points, on the structure relaxed from parallel spins. With the two compared states relaxed and with the full k-points, the best other state, which has no moments, lies 0.2 meV per magnetic atom higher. The atoms that count as magnetic here are half of the Ir."]}}